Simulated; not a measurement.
{"formula": "YRuZn", "space_group": "Imma", "property": "optical response and colour of a metal", "method": {"name": "r²SCAN", "program": "dft", "known_error": "In our tests on 21 metals, its reflectance near 633 nm missed the measured one by 4 percentage points in the median, but by 19 to 28 in copper, TiN and AuAl₂, and in an earlier test by 38 in VN."}, "notes": ["The spectrum is that of independent particles, without local fields or spin–orbit coupling. The free electrons' damping isn't calculated, but taken as 0.1 eV. The transitions between bands are smeared by 0.1 eV, and their lifetimes, which would smooth peaks and dips, are left out.", "A reflectance is a flat surface's at normal incidence, and the colour is that of its mirror reflection in daylight. They and ε are means over polarisations. The film is free-standing and has that mean ε, and the sunlight is AM1.5G. The sphere is far smaller than the wavelength, and a value for a range is a mean over photon energy.", "These are the figures of the magnetic order that is given, and can change much with that order. The plasma energy and colour can be far off if the moments are false.", "The lowest plasmon is taken as the first energy at which ε₁ rises through zero with an ε₂ under 2, or under 5 if that zero is sharp. The strongest peak of energy loss can lie far higher. Over 8 eV ε₁ often grazes zero, so the plasmon can be many eV wide, and another zero could have counted. Its energy hasn't been tested against measurement.", "The remaining notes are on the crystal's structure and ground state.", "r²SCAN can give a metal moments that are too large, or that the real one lacks, and can choose the wrong order."], "caution": "The crystal's structure or ground state is in some doubt; see the notes after the results.", "values": {"unscreened_plasma_energy_of_free_electrons_eV": 4.35, "least_unscreened_plasma_energy_over_polarisations_eV": 4.14, "polarisation_of_plasmon_and_onset": "none, as they are those of the mean ε", "lowest_plasmon_eV": 14.76, "interband_onset_eV": null, "reflectance_percent": {"450 nm": 55, "550 nm": 59, "633 nm": 61, "650 nm": 61}, "permittivity_at_633_nm": {"ε1": -4.6, "ε2": 23}, "interband_ε2": {"0.5 eV": 61, "0.75 eV": 40, "1 eV": 34, "1.25 eV": 30, "1.5 eV": 28, "2 eV": 22, "3 eV": 13, "5 eV": 5.9}, "plasmonic_quality_−ε1/ε2_at_633_nm": 0.2, "colour_CIELAB": {"L*": 81, "a*": 1, "b*": 4, "C*": 4}, "sunlight_absorbed_by_an_opaque_piece_percent": 39, "daylight_through_a_10_nm_film_percent": 22, "width_of_hyperbolic_range_eV": 0.0, "absorption_of_a_small_sphere_in_water_um2_per_um3": {"400 to 700 nm": 16, "700 to 1350 nm": 4.8}, "mean_interband_ε2_from_800_to_2500_nm": 36}, "structure": {"cell": {"a": 5.246, "b": 5.441, "c": 7.514}, "sites": [["Y", "4e", 0, 0.25, 0.6315], ["Ru", "4a", 0, 0, 0], ["Zn", "4c", 0.25, 0.25, 0.25]], "relaxed_in": "r²SCAN", "starting_structure": "a calculated one from the Alexandria database"}, "ground_state": {"method": "r²SCAN", "program": "dft", "energy_above_hull_meV_per_atom": 2, "magnetic_order": "ferromagnetic"}, "notes_on_the_results": {"notes": ["The free electrons' plasma energy is 4.35 eV (4.1 along a, 4.5 along b and 4.4 along c). With the transitions between bands, the lowest plasmon lies at 14.76 eV, where the mean ε₁ rises through zero and ε₂, with the free electrons' part, is 0.96.", "The mean ε₂ of the transitions between bands is already over 1 at 0.3 eV, the lowest energy that is looked at, so no onset is given. A clear window, in which it stays under 1 just above the plasmon, is looked for only where the plasmon lies under 5 eV.", "At 633 nm, by axis, ε is 3.9 + 27i along a, −8.2 + 19i along b and −9.4 + 25i along c. Depending on the polarisation, it reflects 56% along a, 63% along b and 65% along c, a contrast of 9 points.", "The absorption of a small sphere of it in water has no strong, clear peak between 0.5 and 5 eV, but rises to 85 μm² per μm³ by 5 eV. The sphere's plasmon needs ε₁ near −3.5 and a small ε₂.", "From 1.29 eV to 2.08 eV, ε₁ is negative for one polarisation and positive for another, and that is the widest of several such stretches. But to count as hyperbolic it has to be larger in size than ε₂ in both, and no such range is 0.05 eV wide. Within that stretch it comes nearest at 1.76 eV, where ε is 5.9 + 23i along a, −8.4 + 24i along b and −8.4 + 29i along c.", "The remaining notes are on the crystal's structure and ground state.", "The ground state leaves out spin–orbit coupling, which is strong on Ru, and can change or remove the moments, and with them the order and any gap."]}, "run_times": {"this_property": ["r²SCAN single point with independent-particle optics (6 atoms, 1,008 k-points, 252-point k-mesh for the optics, 94 bands, k·p interpolation between the k-points, spin-polarised): 48 s on 16 vCPUs (AMD EPYC)."]}}